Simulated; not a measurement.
{"formula": "Zr4In2CP", "space_group": "P-3m1", "property": "electric field gradients and quadrupole couplings", "method": {"name": "r²SCAN", "program": "dft", "known_error": "In our tests on 74 crystals, 83 quadrupole couplings of various elements lay typically 10% from the measured ones, and within 25% four times in five, though small ones can be far off."}, "notes": ["The gradients are for atoms at rest. Vzz is the tensor's principal value of largest size. A coupling is the size of eQVzz/h, for the isotope's tabulated quadrupole moment Q (Stone, IAEA, INDC(NDS)-0833, 2021). A site's number counts its element's sites in the structure's order.", "Spin–orbit coupling is left out, which can move the gradients at and beside In. In our tests it moved some heavy elements' by next to nothing, and Bi's in Bi₂Se₃ by over half.", "At Zr1, Zr2, C and P, a coarser mesh of k-points may change the gradient by up to a quarter, or by 0.04 × 10²¹ V/m² where it is small."], "values": {"sites": {"Zr1": {"Vzz_1e21_V_per_m2": 3.98, "asymmetry": 0.0, "isotope": "91Zr", "quadrupole_coupling_size_MHz": 16.9, "highest_NQR_line_MHz": 5.08}, "Zr2": {"Vzz_1e21_V_per_m2": 2.67, "asymmetry": 0.0, "isotope": "91Zr", "quadrupole_coupling_size_MHz": 11.3, "highest_NQR_line_MHz": 3.4}, "In": {"Vzz_1e21_V_per_m2": -25.4, "asymmetry": 0.0, "Vzz_axis": "along c", "isotope": "115In", "quadrupole_coupling_size_MHz": 474, "highest_NQR_line_MHz": 79.0}, "C": {"Vzz_1e21_V_per_m2": 0.06, "asymmetry": 0.0}, "P": {"Vzz_1e21_V_per_m2": 0.98, "asymmetry": 0.0}}}, "structure": {"cell": {"a": 3.465, "c": 15.285}, "sites": [["Zr", "2d", "1/3", "2/3", 0.0797], ["Zr", "2d", "1/3", "2/3", 0.4005], ["In", "2d", "1/3", "2/3", 0.7594], ["C", "1a", 0, 0, 0], ["P", "1b", 0, 0, 0.5]], "relaxed_in": "r²SCAN", "starting_structure": "a calculated one from the Open Quantum Materials Database"}, "ground_state": {"method": "r²SCAN", "program": "dft", "energy_above_hull_meV_per_atom": 42, "magnetic_order": "none"}, "notes_on_the_results": {"notes": ["By Löwdin's projections, In's p orbital along the axis of Vzz holds 1.05 electrons, and the two across it 0.63 each on average. These counts move charge from anions to cations, so they compare only between sites with like neighbours, and to about 0.03 electron. In our tests such counts followed large changes of a gradient, but not always those of about 10%."]}, "run_times": {"this_property": ["r²SCAN single point with electric field gradients, 2 runs (8 atoms): 8 s (1,620 k-points) and 17 s (3,042 k-points) on 16 vCPUs (AMD EPYC).", "r²SCAN single point (8 atoms, 784 k-points): 23 s on 4 vCPUs (AMD EPYC).", "Together these used 8.2 vCPU-minutes."]}}